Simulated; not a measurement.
{"formula": "K2Cr3O10", "space_group": "P2_1/c", "property": "refractive index and optical absorption", "method": {"name": "r²SCAN by independent particles, moved to HSE06's gap, without excitons, local fields, phonons or spin–orbit coupling", "program": "dft", "known_error": "In our tests on 54 crystals with direct gaps over 1.2 eV, it missed the refractive index measured below the gap by 3% on average, while Abbe numbers were about a quarter too high, and absorption near the edge was often only half the measured."}, "notes": ["The chromate ion also absorbs light below this gap, by an excitation within the ion, so the gap is no edge of absorption. The onsets and the Abbe number are then too high, and the index too low.", "The onsets share the error of HSE06's gap. We have no test on chromates, and in our tests on 35 oxides of other early transition metals with wide gaps, HSE06 lay 1.0 eV above the measured edge of absorption on average.", "Coordinates of k are in the reciprocal axes of the conventional cell.", "The remaining notes are on the crystal's structure and ground state.", "The gap in r²SCAN is typically 20 to 30% too narrow, by our tests."], "structure": {"cell": {"a": 7.405, "b": 17.621, "c": 9.599, "beta": 130.03}, "sites": [["K", "4e", 0.0155, 0.0928, 0.3773], ["K", "4e", 0.4227, 0.2014, 0.941], ["Cr", "4e", 0.0554, 0.7201, 0.5282], ["Cr", "4e", 0.2438, 0.5881, 0.8331], ["Cr", "4e", 0.4161, 0.5029, 0.6524], ["O", "4e", 0.0413, 0.6407, 0.6395], ["O", "4e", 0.0738, 0.6926, 0.3782], ["O", "4e", 0.1364, 0.5657, 0.9263], ["O", "4e", 0.1791, 0.2303, 0.5648], ["O", "4e", 0.1969, 0.5232, 0.4469], ["O", "4e", 0.3154, 0.5063, 0.7823], ["O", "4e", 0.2832, 0.7314, 0.1802], ["O", "4e", 0.3818, 0.0664, 0.7614], ["O", "4e", 0.4724, 0.6382, 0.9669], ["O", "4e", 0.4849, 0.5799, 0.3337]], "relaxed_in": "r²SCAN", "starting_structure": "a measured one from the Crystallography Open Database"}, "values": {"refractive_index_at_long_wavelengths": 1.95, "electronic_permittivity": 3.81, "refractive_index_at_589_nm": 2.03, "refractive_index_at_589_nm_by_polarisation": {"at 16° from c": 1.99, "along b": 2.02, "at 56° from a": 2.08}, "birefringence_at_long_wavelengths": 0.075, "birefringence_at_589_nm": 0.082, "abbe_number": 16, "onset_of_direct_absorption_at_1_per_μm_eV": 3.47, "onset_above_band_gap_eV": 0.02, "onset_of_direct_absorption_at_10_per_μm_eV": 4.06, "direct_absorption_at_589_nm_per_μm": 0, "efficiency_of_an_ideal_solar_cell_0.5_μm_thick_by_direct_absorption_percent": 1.1}, "ground_state": {"method": "r²SCAN", "program": "dft", "energy_above_hull_meV_per_atom": 17, "magnetic_order": "none"}, "notes_on_the_results": {"notes": ["Every transition is moved up by 1.18 eV, which makes the least direct gap 3.45 eV, as in HSE06. That is also its band gap.", "The transition across r²SCAN's least direct gap, at a point near k = (0.14, 0.04, 0.25), is forbidden or nearly so: its Kane energy 2|p|²/m is under 0.01 eV. The first transition at that point whose mean Kane energy is 1 eV or more lies 1.58 eV higher.", "The polarisations' onsets lie close together: their spread, from where one reaches 1 per μm to where all do, is 0.06 eV.", "Up to 10 eV, the mean ε₂, smoothed by 0.1 eV, has 5 peaks, of which the lowest in energy and the most prominent are 5.1 at 5.4 eV, 4.6 at 7.0 eV, 4.4 at 7.5 eV and 4.4 at 8.5 eV."]}, "run_times": {"this_property": ["HSE06 single point with band energies (60 atoms, 6 k-points, bands at 9 k-points): 1.9 min on 32 vCPUs (Intel Xeon).", "r²SCAN single point with independent-particle optics (60 atoms, 18 k-points, 495 bands, k·p interpolation between the k-points): 1.7 min on 16 vCPUs (Intel Xeon).", "r²SCAN single point with independent-particle optics (60 atoms, 18 k-points, 1 k-point for the optics, 148 empty bands): 54 s on 16 vCPUs (AMD EPYC).", "Together these used 1.7 vCPU-hours."]}}